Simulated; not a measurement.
{"material": "amorphous Sb₆₀Te₄₀", "family": "selector and phase-change alloys", "design": {"base": "Te", "second": "Sb", "second_percent": 60, "third": null, "third_percent": 0, "fourth": null, "fourth_percent": 0}, "nominal_atomic_percent": {"Sb": 60.0, "Te": 40.0}, "method": "One cell of this glass, which learned potentials quenched from the melt and DFT then relaxed. One cell's values scatter about the glass's. The melts were cooled under a load, which was chosen to bring six trial glasses near their measured densities. So fast a quench leaves more disorder than a real glass has, and the composition may really crystallise or unmix. VASP then calculated the cells in r²SCAN+rVV10 at one k-point, without spin. A learned potential proposes how the ions follow a strain or a field, and directions in which it slides are pinned. That can leave one cell's modulus a fifth too high. The moduli are Voigt's averages, an upper bound. Neighbours are counted within 0.4 Å of the sum of their covalent radii but not across four-membered rings, and their means are over the atoms. The mean bond length averages each kind of bond's median. The formation energy is from the elements' crystals and molecules, with no correction. The electrons' responses are plain r²SCAN's. The spectrum is of independent electrons on a finer mesh, with the empty bands raised by HSE06's shift. Tauc's line is fitted where α is 100,000 to 400,000 per cm. The index is at 1550 nm, from that spectrum alone. The index leaves out the defects' absorption, below the Tauc gap or under 0.25 eV in r²SCAN. A nearly gapless cell's index can be a fifth from the others'.", "check_against_measurements": {"summary": "Against measurements on chalcogenide films and glasses, this method's mean error, and its root-mean-square error in a change, were: density 3% low and 4% (32 cases, and 1 with no value); Young's modulus 14% low and 20% (32 cases); index 7% high and 11% (18 cases); dielectric constant κ 4% high and 24% (8 cases, and 2 with no value); Tauc gap 22% low and 29% (27 cases). Over amorphous materials of all sorts, they were 1% high and 2% for 50 bond lengths, and 1% high and 13% for 53 coordination numbers. Between like materials the Tauc gap did no better than predicting no change. There were too few cases to judge dielectric constant κ. No formation energy or thermal conductivity was compared.", "properties": {"density": {"bar": "met", "least_change_taken_as_resolved": "10%"}, "Young's modulus": {"bar": "missed, with an error in a change of 20%, against a bar of 13% and 44% for predicting no change", "least_change_taken_as_resolved": "22%"}, "refractive index": {"bar": "missed, with an error in a change of 11%, against a bar of 3.5% and 22% for predicting no change", "least_change_taken_as_resolved": "13%"}, "mean bond length": {"bar": "missed, with an error in a change of 2.7% among films, against a bar of 2% and 22% for predicting no change", "least_change_taken_as_resolved": "4%"}, "mean coordination number": {"bar": "missed, with an error in a change of 13% (15% among films), against a bar of 10% and 69% for predicting no change", "least_change_taken_as_resolved": "17%"}}, "failed": {"Tauc gap, between like materials": "an error in a change of 29%, against a bar of 9% and 24% for predicting no change"}}, "atoms_in_the_cell": {"Sb": 60, "Te": 40}, "density_g_per_cm3": 6.053, "youngs_modulus_gpa": 26.214, "mean_coordination": 2.72, "mean_bond_length_angstrom": 2.909, "formation_energy_ev_per_atom": 0.042, "refractive_index": 5.635, "tauc_gap_ev": 0.244, "bulk_modulus_gpa": 20.433, "shear_modulus_gpa": 10.191, "hse06_gap_between_levels_at_gamma_ev": 0.539, "failures": ["It gave no response to a field. Its gap in r²SCAN is under 0.25 eV, which is too narrow for a finite field."], "structure_from_the_learned_potential": {"cubic_cell_side_angstrom": 14.82, "positions_angstrom": {"Sb": [[4.973, 4.733, 6.617], [11.338, 13.484, 3.562], [9.872, 5.417, 7.81], [4.283, 8.218, 12.695], [7.415, 8.327, 2.617], [2.224, 12.723, 6.733], [4.54, 14.288, 5.926], [6.909, 4.193, 2.823], [5.288, 0.1, 0.634], [12.011, 2.524, 10.662], [6.981, 12.774, 6.109], [12.787, 8.424, 8.561], [7.87, 0.56, 7.062], [9.827, 11.544, 12.391], [8.169, 13.027, 14.269], [14.101, 13.524, 4.423], [0.437, 0.737, 2.737], [1.496, 7.392, 4.988], [2.928, 4.204, 12.539], [7.188, 5.334, 11.945], [1.643, 5.486, 8.742], [14.741, 10.958, 11.263], [9.257, 1.665, 10.772], [8.58, 9.098, 13.317], [13.599, 1.875, 13.647], [7.276, 9.322, 6.934], [8.09, 12.212, 10.086], [6.373, 6.884, 14.288], [8.351, 7.781, 10.76], [0.487, 8.194, 10.022], [1.525, 6.645, 13.992], [3.091, 6.082, 2.99], [12.822, 1.299, 6.164], [10.825, 5.588, 3.497], [4.565, 12.471, 12.111], [5.586, 11.218, 2.757], [9.803, 14.296, 8.926], [1.172, 13.116, 14.619], [13.249, 12.451, 7.393], [0.533, 4.795, 1.231], [8.928, 6.175, 1.381], [5.719, 6.478, 4.098], [11.454, 2.99, 2.291], [13.893, 3.005, 4.0], [0.897, 0.862, 9.611], [12.997, 14.742, 9.939], [10.749, 7.741, 14.599], [9.097, 2.655, 0.109], [14.144, 6.565, 12.114], [6.253, 2.241, 13.76], [0.516, 8.958, 0.57], [0.259, 5.031, 6.105], [7.613, 0.511, 2.417], [2.107, 10.439, 3.919], [5.902, 1.865, 4.311], [4.645, 9.644, 5.154], [14.261, 11.43, 2.377], [12.255, 11.809, 0.136], [7.967, 12.673, 3.435], [12.659, 9.668, 4.078]], "Te": [[3.328, 12.969, 3.023], [3.813, 1.736, 2.408], [11.151, 6.444, 10.245], [13.079, 9.58, 13.209], [10.852, 11.903, 5.92], [2.173, 10.796, 13.35], [12.626, 6.631, 6.26], [10.199, 1.103, 4.515], [8.883, 4.263, 5.031], [1.451, 2.342, 14.762], [7.999, 3.571, 8.975], [3.52, 7.136, 7.189], [3.385, 3.181, 8.52], [12.739, 4.483, 0.051], [0.899, 1.178, 6.826], [9.819, 4.643, 12.944], [13.84, 13.686, 12.618], [6.873, 14.362, 12.112], [4.151, 6.149, 10.794], [5.938, 9.532, 10.772], [5.769, 11.315, 14.446], [10.433, 0.53, 13.642], [10.593, 9.94, 1.649], [14.039, 7.404, 2.754], [12.182, 11.318, 9.829], [12.933, 0.3, 1.142], [2.874, 3.77, 4.852], [4.681, 2.343, 11.27], [9.476, 10.099, 8.605], [14.518, 10.013, 6.524], [9.092, 8.793, 4.853], [2.947, 14.675, 13.045], [4.975, 4.509, 0.369], [3.87, 10.644, 7.683], [3.206, 8.963, 1.749], [5.462, 0.175, 8.55], [0.328, 3.957, 11.15], [7.177, 6.692, 8.022], [1.978, 13.029, 9.55], [12.364, 3.51, 8.014]]}}, "structure_relaxed_by_dft": {"cubic_cell_side_angstrom": 15.044, "positions_angstrom": {"Sb": [[5.139, 4.803, 6.794], [11.453, 13.727, 3.522], [9.964, 5.436, 7.96], [4.496, 8.448, 12.91], [7.561, 8.441, 2.811], [2.335, 12.911, 6.793], [4.548, 14.713, 6.187], [7.059, 4.252, 2.832], [5.335, 0.179, 0.586], [12.205, 2.507, 10.793], [6.936, 13.054, 6.227], [12.92, 8.484, 8.597], [7.988, 0.507, 7.244], [9.91, 11.718, 12.533], [8.169, 13.096, 14.431], [14.223, 13.774, 4.409], [0.275, 0.927, 2.832], [1.618, 7.354, 5.178], [3.088, 4.347, 12.771], [7.397, 5.525, 12.14], [1.831, 5.588, 9.007], [14.855, 11.105, 11.371], [9.469, 1.597, 10.968], [8.72, 9.259, 13.525], [13.816, 2.064, 13.9], [7.438, 9.376, 7.016], [8.199, 12.383, 10.212], [6.541, 7.06, 14.512], [8.577, 7.969, 10.923], [0.383, 8.318, 10.082], [1.516, 6.815, 14.143], [3.184, 6.044, 3.149], [12.991, 1.305, 6.229], [10.908, 5.678, 3.683], [4.581, 12.617, 12.215], [5.561, 11.445, 2.881], [9.959, 14.458, 9.102], [1.079, 13.398, 14.5], [13.282, 12.572, 7.391], [0.599, 4.923, 1.141], [9.101, 6.352, 1.482], [5.855, 6.467, 4.189], [11.513, 3.087, 2.366], [13.889, 3.158, 4.142], [1.073, 0.797, 9.703], [13.359, 15.003, 10.025], [10.895, 7.907, 14.845], [9.167, 2.645, 0.086], [14.352, 6.596, 12.222], [6.345, 2.358, 13.938], [0.497, 9.002, 0.688], [0.455, 4.929, 6.35], [7.693, 0.438, 2.27], [2.182, 10.499, 4.004], [6.065, 1.915, 4.213], [4.736, 9.75, 5.176], [14.478, 11.585, 2.454], [12.466, 11.867, 0.234], [7.922, 12.912, 3.548], [12.878, 9.77, 4.16]], "Te": [[3.239, 13.102, 3.214], [3.868, 1.729, 2.455], [11.327, 6.537, 10.355], [13.245, 9.772, 13.395], [10.893, 12.16, 5.868], [2.137, 11.007, 13.51], [13.032, 6.555, 6.413], [10.335, 1.142, 4.488], [8.907, 4.284, 5.126], [1.484, 2.453, 14.943], [8.204, 3.633, 9.316], [3.687, 7.221, 7.33], [3.5, 3.263, 8.695], [13.002, 4.636, 0.081], [0.885, 1.176, 6.938], [9.93, 4.688, 13.219], [13.813, 13.941, 12.681], [6.909, 14.496, 12.315], [4.272, 6.342, 11.044], [6.08, 9.686, 10.917], [5.669, 11.554, 14.642], [10.577, 0.546, 13.893], [10.789, 10.045, 1.705], [14.302, 7.516, 2.913], [12.351, 11.467, 9.902], [13.151, 0.401, 1.096], [3.098, 3.743, 5.009], [4.753, 2.498, 11.396], [9.574, 10.319, 8.615], [14.678, 10.225, 6.58], [9.308, 8.634, 5.021], [2.951, 14.901, 13.056], [5.104, 4.664, 0.269], [4.068, 10.859, 7.698], [3.186, 8.984, 1.777], [5.589, 0.139, 8.796], [0.429, 4.072, 11.281], [7.329, 6.789, 8.197], [2.024, 13.142, 9.619], [12.536, 3.456, 8.126]]}}, "run_times": ["melt and quench on a learned NEP in LAMMPS, and an anneal on PET-MAD-S 1.6, 6 runs (100 atoms): 1,214 to 1,377 s each on 4 vCPUs (AMD EPYC).", "r²SCAN+rVV10 relaxation in VASP, 6 runs (100 atoms): 715 to 1,562 s each on 16 vCPUs (AMD EPYC, Intel Xeon).", "r²SCAN response to a field in VASP, with no result, 3 runs: 63 to 84 s each on 16 vCPUs (AMD EPYC, Intel Xeon).", "r²SCAN+rVV10 elastic constants in VASP, 6 runs (100 atoms): 934 to 1,806 s each on 16 vCPUs (AMD EPYC, Intel Xeon).", "HSE06 levels in VASP, 4 runs (100 atoms): 177 to 224 s each on 16 vCPUs (AMD EPYC, Intel Xeon).", "r²SCAN optical spectrum in VASP, 4 runs (100 atoms): 425 to 748 s each on 16 vCPUs (AMD EPYC, Intel Xeon).", "r²SCAN response to a field in VASP (100 atoms): 3,913 s on 16 vCPUs (Intel Xeon)."]}